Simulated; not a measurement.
{"material": "amorphous Ge₂Sb₂Te₅", "nominal_atomic_percent": {"Ge": 22.22, "Sb": 22.22, "Te": 55.56}, "how_its_cells_were_made": "A learned potential (a NEP) cooled 6 melts of about 99 atoms (starting temperature 1200 K) at 0.7 to 2.1 K/ps, under 0.3 GPa, and another, PET-MAD, annealed them. VASP, in r²SCAN+rVV10 without spin, then relaxed each glass's atoms and volume at 0 K. The melts were cooled under a load, which was chosen to bring six trial glasses near their measured densities. So fast a quench leaves more disorder than a real glass has, and the composition may really crystallise or unmix.", "remarks": ["Some of these results are doubtful; see the notes after them."], "cells": 5, "density": {"method": "The volume that VASP's r²SCAN+rVV10 gave after the learned potential's quench.", "known_error": "It was about 4% under the measured density in 32 chalcogenide glasses and films.", "g_per_cm3": 5.69}, "thermal_conductivity": {"method": "Calculated by the harmonic theory of Allen and Feldman, in r²SCAN+rVV10 without spin, by our plane-wave PAW DFT code. That relaxed each cell's atoms again at its volume, to 0.003 eV/Å, and found its force constants by perturbation theory, at 300 eV and Γ. They were interpolated to 4×4×4 wavevectors. The long-ranged forces of the Born charges are left out in every cell, where the filled and empty levels at that k-point, which may be a defect's, lie within 0.5 eV, and the levels there are smeared by 0.05 eV. A mode's diffusivity sums its couplings to the others by the heat flux, and we gave that sum's delta function a Gaussian's standard deviation of 0.29 meV, which is four spacings of the lower half of the modes. The modes have Bose–Einstein statistics, and the structure is frozen at every temperature. Anharmonicity, the long free paths of sound waves, any electrons' heat and a film's interfaces are left out.", "known_error": "It usually reads low, and it failed its check on changes. For about 35 chalcogenide glasses and films at room temperature, it gave a median of about 0.75 of the measured value, and 0.6 to 1.15 for eight in ten. Most bulk selenides read about 0.7, as did Ge₂Sb₂Te₅, the best-measured film, while one laboratory's films and two Te-rich glasses mostly read high. It followed the changes among bulk Ge–Ga–Se glasses, but among like tellurides it did worse than assuming none. Other temperatures are unchecked, and many such glasses soften or crystallise below 600 K.", "numerical_tests": "In tests on about ten chalcogenide cells, another k-point moved the value at 300 K by up to 4%, and the recommended 500 eV by about 1% at most. Leaving out the Born charges' forces lowered it by 2 to 6%. VASP's force constants, with our own sum, gave 7% more in one cell. Twice the atoms moved GeSe₂'s by −1 ± 3%.", "cautions": ["Some of these results are doubtful; see the notes after them."], "at_300_k_w_per_m_k": 0.16, "its_standard_error_over_the_cells": 0.005, "by_cell_at_300_k_w_per_m_k": {"1": 0.176, "2": 0.152, "3": 0.164, "4": 0.156, "5": 0.154}, "thermal_diffusivity_at_300_k_mm2_per_s": 0.132, "by_temperature_w_per_m_k": {"100 K": 0.15, "150 K": 0.156, "200 K": 0.158, "250 K": 0.16, "300 K": 0.16, "400 K": 0.161, "500 K": 0.161, "600 K": 0.161}, "notes_on_the_results": {"cautions": ["In cells 1, 2 and 3, some interpolated modes away from Γ are imaginary, and are left out.", "In cell 2, halving or doubling the Gaussian changes the value at 300 K by 19%.", "In cell 2, halving or doubling the Gaussian changes the value at 100 K by 21%."]}}, "minimum_thermal_conductivity": {"method": "Cahill and Pohl's formula, for comparison, with the speeds of sound from Voigt's averages of VASP's r²SCAN+rVV10 elastic constants. For those a learned potential proposed how the ions follow a strain.", "known_error": "It reads high. For about 35 chalcogenides, the value at 300 K was a median 1.3 times the measured one, and 1.1 to 2.1 for eight in ten. Such cells' Young's moduli average about 14% under the measured ones, so the speeds are probably a little low.", "longitudinal_and_transverse_speeds_km_per_s": [2.29, 1.23], "at_300_k_w_per_m_k": 0.25, "at_high_temperature_w_per_m_k": 0.26}, "thermodynamics": {"method": "Our harmonic sums over the same r²SCAN+rVV10 modes of our DFT code, at constant volume.", "known_error": "They weren't checked against measurements. They leave out anharmonicity, expansion, the glass transition and the configurational entropy.", "heat_capacity_j_per_g_k": {"100 K": 0.18, "150 K": 0.199, "200 K": 0.207, "250 K": 0.211, "300 K": 0.213, "400 K": 0.216, "500 K": 0.217, "600 K": 0.217}, "vibrational_entropy_at_300_k_j_per_k_and_mole_of_atoms": 48.5, "zero_point_energy_mev_per_atom": 18.4}, "vibrations": {"method": "Our sums over the same harmonic r²SCAN+rVV10 modes and Allen–Feldman diffusivities of our DFT code, with the cells pooled. A participation ratio is 1 where all atoms share a mode's energy equally.", "known_error": "They weren't checked against measurements. In four cells of various glasses, VASP's wavenumbers agreed within about 5 cm⁻¹ (root mean square). So small a cell describes the lowest band poorly, and overstates a localised mode's participation ratio.", "columns": ["per cent of the modes", "their mean diffusivity in mm²/s", "per cent of the conductivity at 300 K", "their mean participation ratio at Γ"], "by_wavenumber_per_cm": {"0 to 20": [2.9, 0.558, 12.7, 0.4], "20 to 40": [11.6, 0.287, 25.8, 0.49], "40 to 60": [16.0, 0.2, 24.8, 0.51], "60 to 80": [15.5, 0.141, 16.8, 0.46], "80 to 100": [10.3, 0.087, 6.8, 0.31], "100 to 120": [7.3, 0.055, 3.1, 0.21], "120 to 140": [9.3, 0.06, 4.2, 0.27], "140 to 160": [10.5, 0.051, 4.0, 0.25], "160 to 180": [8.1, 0.027, 1.6, 0.15], "180 to 200": [3.2, 0.006, 0.1, 0.05], "200 to 220": [3.2, 0.004, 0.1, 0.04], "220 to 240": [1.9, 0.001, 0.0, 0.03], "240 to 260": [0.1, 0.0, 0.0, 0.02]}}, "notes_on_the_results": {"remarks": ["4 of the 6 melts showed Bragg peaks at first, and ended amorphous only when cooled again, faster.", "1 of the 6 melts ended with crystallites or stacked layers, and is left out."]}, "run_times": ["melt and quench on a learned NEP in LAMMPS, and an anneal on PET-MAD-S 1.6, 6 runs (99 atoms): 1,118 to 1,563 s each on 4 vCPUs (AMD EPYC).", "r²SCAN+rVV10 relaxation, perturbation theory and Allen–Feldman sums in our DFT code, 5 runs (99 atoms): 1,028 to 3,459 s each on 16 vCPUs (AMD EPYC)."]}